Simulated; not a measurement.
{"formula": "BaNiSn2Ge", "space_group": "I4mm", "property": "relaxed structure and formation energy", "method": {"name": "r²SCAN", "program": "dft", "known_error": "On alloys and other crystals with few anions or none in our tests, it missed measured formation enthalpies by 0.05 eV per atom and volumes by 1.5% on average. Its competing phases and elements may have used any of our builds. Put on one zero, their energies agreed within 0.13 meV per atom in nine of ten, but about one magnetic run in fifty ended in another state."}, "notes": ["A learned potential took the relaxation's first steps, and DFT finished it. No distortion of lower symmetry was looked for, except any that an order of spins or orbitals brings, so the crystal may be unstable against one.", "The values with spin–orbit coupling rest on a further run, with no atom moved. All the others leave it out.", "The hull is built from a list of measured and predicted phases of these elements, in the same method. Most of those were relaxed by a learned potential and then loosely by DFT, which in a few left the potential's cell as it was.", "In our tests the cohesive energies of 22 transition metals missed by 0.4 eV per atom on average, and a compound carries its elements' errors in proportion.", "The states at the Fermi level are averaged over about 0.1 eV.", "Our list of phases has no other structure of this formula, so none was compared.", "r²SCAN puts grey tin, the reference for Sn, about 0.1 eV per atom too far below white tin, the metal (against the real difference in Mehl et al., arXiv:2010.07168). So a metal's formation energy can be about 0.1 eV too high for each Sn atom, as our fit to measured intermetallics also finds, with a wide scatter. That changes its energy above the hull only where elemental Sn is a competing phase."], "values": {"formation_energy_eV_per_atom": -0.474, "energy_above_hull_meV_per_atom": 48, "cohesive_energy_eV_per_atom": 3.89, "band_gap_eV": 0.0, "states_at_fermi_level_per_eV_per_atom": 0.34, "unenhanced_sommerfeld_coefficient_mJ_per_K2_per_mol_of_atoms": 0.81, "density_g_per_cm3": 7.09, "volume_Å3_per_atom": 23.7, "magnetic_order": "none", "formation_energy_with_spin_orbit_eV_per_atom": -0.474, "band_gap_with_spin_orbit_eV": 0.0, "states_at_fermi_level_with_spin_orbit_per_eV_per_atom": 0.34, "dimensions_of_bonding": 3, "is_polar": true, "nearest_neighbours_Å": {"Ni–Ge": 2.38, "Ni–Sn": 2.61, "Ba–Ge": 3.42}, "neighbours": {"Ba": "4 Ge at 3.42 Å, 8 Sn (4 at 3.54 and 4 at 3.59 Å) and 5 Ni (4 at 3.68 and 1 at 3.78 Å)", "Ni": "1 Ge at 2.38 Å, 4 Sn at 2.61 Å and 5 Ba (4 at 3.68 and 1 at 3.78 Å)", "Sn": "2 Ni at 2.61 Å (129° apart), 2 Ge at 3.00 Å, 4 Sn at 3.32 Å and 4 Ba (2 at 3.54 and 2 at 3.59 Å) [distorted cuboctahedron]", "Ge": "1 Ni at 2.38 Å, 4 Sn at 3.00 Å and 4 Ba at 3.42 Å"}, "lowest_mixture_of_other_formulas": [{"formula": "BaSn2", "space_group": "P-3m1", "share_of_atoms": 0.6, "formation_energy_eV_per_atom": -0.696, "structure_is_from": "the Materials Project"}, {"formula": "NiGe", "space_group": "Pnma", "share_of_atoms": 0.4, "formation_energy_eV_per_atom": -0.263, "structure_is_from": "the Materials Project"}], "energy_above_that_mixture_meV_per_atom": 48}, "structure": {"cell": {"a": 4.701, "c": 10.723}, "sites": [["Ba", "2a", 0, 0, 0], ["Ni", "2a", 0, 0, 0.3521], ["Sn", "4b", 0, 0.5, 0.2469], ["Ge", "2a", 0, 0, 0.5737]], "relaxed_in": "r²SCAN", "before_relaxation": {"source": "a calculated one from the Open Quantum Materials Database", "space_group": "I4mm", "cell": {"a": 4.741, "c": 10.832}, "sites": [["Ba", "2a", 0, 0, 0], ["Ni", "2a", 0, 0, 0.3521], ["Sn", "4b", 0, 0.5, 0.2462], ["Ge", "2a", 0, 0, 0.5729]]}}, "notes_on_the_results": {"notes": ["The formation energy is relative to bcc Ba, ferromagnetic fcc Ni, grey Sn and diamond Ge.", "No lower state came from starting with parallel or opposed spins."]}, "run_times": {"relaxation_and_ground_state": ["The learned potential PET-OMat, first guess at the structure, which DFT may not use (5 atoms): 10 s on 4 vCPUs (AMD EPYC).", "r²SCAN single point, 8 runs: from 7 s (5 atoms, 256 k-points, light settings) to 27 s (10 atoms, 128 k-points, spin-polarised, light settings) on 4 vCPUs (AMD EPYC), summing to 1.8 min.", "r²SCAN single point (10 atoms, 128 k-points, spin-polarised, light settings): 8 s on 16 vCPUs (AMD EPYC).", "r²SCAN relaxation (5 atoms, 400 k-points, 5 steps): 17 s on 4 vCPUs (AMD EPYC).", "r²SCAN single point with band energies (5 atoms, 400 k-points, bands at 172 k-points): 20 s on 4 vCPUs (AMD EPYC).", "r²SCAN single point with density of states (5 atoms, 147 k-points, 1,176-point k-mesh for the density of states): 17 s on 4 vCPUs (AMD EPYC).", "r²SCAN+SOC single point with density of states (5 atoms, 147 k-points, 1,176-point k-mesh for the density of states): 17 s on 16 vCPUs (AMD EPYC).", "Together these used 18 vCPU-minutes."]}}